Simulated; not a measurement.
{"material": "amorphous Ga₀.₆Zr₀.₄O₁.₇ on GaN", "family": "amorphous insulators on GaN and silicon carbide", "design": {"channel": "GaN", "host": "Ga", "guest": "Zr", "share": 0.4, "nitrogen": 0}, "what": "one cell of amorphous Ga₀.₆Zr₀.₄O₁.₇", "formula": "Ga24Zr16O68", "method": "Quenched from the melt with the learned potential PET-MAD, which also gave the vibrations, and relaxed with its cell in r²SCAN (our DFT code). The gap with vibrations is from one snapshot, so its difference from the gap at rest is noisy. A gap is at Γ. It passes over one filled level for every 20 anions, and up to as many empty ones that are spread over fewer than ten atoms. The optical permittivity is from r²SCAN in VASP.", "check_against_measurements": {"summary": "Barriers for holes were compared with 18 photoemission values from three groups, mostly of simple oxides on GaN. A change of insulator within one group's values was 0.63 eV off, against 1.03 eV for predicting no change, but among the metal oxides alone it was hardly better than predicting no change. Barriers for electrons failed the same check (1.6 eV off, no better than no change), and oxynitrides, the interface's own dipole and the other properties are unchecked.", "properties": {"barrier for holes": {"bar": "missed, with an error in a change of 0.63 eV, where 0.5 was allowed and predicting no change gives 1.03", "least_change_taken_as_resolved": "0.65 eV"}}, "failed": {"barrier for electrons": "an error in a change of 1.63 eV, against a bar of 0.50 and 1.60 for predicting no change"}}, "known_limit": "Against 12 measured cases on GaN and SiC, ten of this method's conduction edges were within about 0.8 eV, as often high as low. MgO's was about 3 eV too low, and that of an oxide of Al and Ti 1.5 eV too high. So a change in the barrier for electrons between insulators was no better than predicting none.", "caveats": ["By our own rule, a cell is partly crystallised if its cations' strongest Bragg peak is over half a perfect crystal's. Glassy ones have 0.15 to 0.4 of it, and some lie between.", "The hybrid's gaps of these glasses can miss those of real films by about 2 eV either way. Silica's is 9.9 eV against a measured 8.9 (Afanas'ev and Stesmans, 2000), and MgO's barriers on GaN are 2.3 eV for holes and 0.1 for electrons, against a measured 1.2 and 2.8 (Supardan and colleagues, 2019)."], "quench_ps": 14.1, "partly_crystallised": false, "density_g_cm3": 5.126, "optical_permittivity_zz": 3.905, "gap_ev": {"r2scan": 3.676, "hse06": 4.801, "dielectric_dependent_pbe0": 5.607, "dielectric_dependent_pbe0_with_vibrations": 5.559}, "cations": {"Ga": {"anions_around": 4.458, "median_bond_angstrom": 1.883}, "Zr": {"anions_around": 6.25, "median_bond_angstrom": 2.128}}, "largest_force_left_ev_angstrom": 0.039, "structure_from_learned_potential": {"lattice_angstrom": [[11.111, 0.0, 0.0], [0.0, 11.111, 0.0], [0.0, 0.0, 11.111]], "sites_fractional": [["Zr", 0.8478, 0.1959, 0.4704], ["O", 0.8919, 0.3902, 0.9284], ["O", 0.9808, 0.2385, 0.1136], ["Zr", 0.9547, 0.9492, 0.3301], ["Ga", 0.691, 0.3797, 0.2699], ["Zr", 0.0291, 0.6586, 0.6132], ["O", 0.7367, 0.9777, 0.7123], ["Ga", 0.4849, 0.4508, 0.4562], ["Ga", 0.3374, 0.2615, 0.513], ["O", 0.4829, 0.7916, 0.0692], ["Ga", 0.7761, 0.708, 0.2229], ["O", 0.495, 0.3134, 0.5508], ["O", 0.1325, 0.3049, 0.8246], ["Ga", 0.93, 0.8741, 0.0234], ["Ga", 0.8144, 0.7516, 0.8191], ["Ga", 0.0793, 0.1008, 0.1353], ["Zr", 0.7666, 0.3203, 0.7838], ["O", 0.0636, 0.8023, 0.3294], ["Ga", 0.5317, 0.6448, 0.1407], ["O", 0.9251, 0.2225, 0.7537], ["O", 0.025, 0.386, 0.3284], ["O", 0.1787, 0.7127, 0.5358], ["O", 0.9146, 0.0003, 0.5016], ["Zr", 0.9945, 0.2428, 0.9164], ["O", 0.9427, 0.9946, 0.1347], ["O", 0.6821, 0.7202, 0.7232], ["Ga", 0.5023, 0.406, 0.9474], ["O", 0.4752, 0.2514, 0.0119], ["O", 0.2809, 0.0964, 0.7843], ["O", 0.8898, 0.5984, 0.2922], ["O", 0.7923, 0.3714, 0.4005], ["O", 0.7911, 0.8683, 0.3042], ["O", 0.516, 0.9562, 0.2891], ["O", 0.0495, 0.5002, 0.5201], ["Zr", 0.783, 0.146, 0.1357], ["O", 0.2354, 0.3331, 0.6283], ["O", 0.3177, 0.4181, 0.429], ["O", 0.0447, 0.0254, 0.7297], ["O", 0.8017, 0.4047, 0.1464], ["Ga", 0.9062, 0.4941, 0.4241], ["O", 0.1692, 0.5866, 0.2995], ["O", 0.7456, 0.2548, 0.6057], ["O", 0.0527, 0.8205, 0.9203], ["Zr", 0.1809, 0.9536, 0.8561], ["Ga", 0.7792, 0.5073, 0.9979], ["O", 0.0103, 0.232, 0.5275], ["O", 0.7809, 0.4749, 0.7096], ["Zr", 0.26, 0.7483, 0.3648], ["O", 0.5344, 0.4248, 0.2973], ["Ga", 0.0326, 0.6658, 0.2237], ["O", 0.3981, 0.6829, 0.4695], ["O", 0.2857, 0.8773, 0.2353], ["Ga", 0.3096, 0.7964, 0.0923], ["O", 0.6402, 0.8349, 0.4951], ["O", 0.3137, 0.9071, 0.4628], ["Zr", 0.2655, 0.526, 0.1257], ["O", 0.3683, 0.6566, 0.2172], ["O", 0.8577, 0.6222, 0.5299], ["O", 0.1716, 0.7012, 0.0877], ["O", 0.9182, 0.7453, 0.1248], ["O", 0.6963, 0.6256, 0.0893], ["O", 0.8618, 0.1232, 0.3011], ["Ga", 0.5556, 0.7074, 0.4338], ["O", 0.2494, 0.1148, 0.5371], ["O", 0.6132, 0.2129, 0.7805], ["O", 0.392, 0.1955, 0.3621], ["O", 0.9239, 0.7952, 0.6954], ["O", 0.09, 0.5868, 0.7656], ["Ga", 0.7105, 0.0285, 0.877], ["Ga", 0.3327, 0.7328, 0.635], ["Ga", 0.1596, 0.4534, 0.4042], ["Zr", 0.506, 0.9699, 0.1009], ["O", 0.5471, 0.0226, 0.9164], ["O", 0.8752, 0.6284, 0.9103], ["Ga", 0.9082, 0.959, 0.663], ["Zr", 0.4474, 0.1642, 0.8375], ["O", 0.3037, 0.9172, 0.9807], ["Ga", 0.6557, 0.9548, 0.3749], ["O", 0.6375, 0.2333, 0.2051], ["Ga", 0.6178, 0.8651, 0.6576], ["O", 0.2816, 0.3566, 0.1751], ["O", 0.0443, 0.5208, 0.1035], ["O", 0.4564, 0.8507, 0.6642], ["Ga", 0.5965, 0.1816, 0.5921], ["Zr", 0.1123, 0.1953, 0.6656], ["O", 0.6161, 0.6882, 0.284], ["Ga", 0.9673, 0.3936, 0.1764], ["O", 0.8037, 0.1501, 0.9467], ["O", 0.6594, 0.4256, 0.915], ["O", 0.4499, 0.5168, 0.0585], ["O", 0.3791, 0.0937, 0.1577], ["O", 0.2204, 0.5199, 0.946], ["O", 0.3419, 0.5887, 0.7074], ["O", 0.7998, 0.8846, 0.9204], ["Zr", 0.4365, 0.2666, 0.1952], ["O", 0.5957, 0.5636, 0.5142], ["O", 0.1029, 0.0891, 0.9742], ["O", 0.6746, 0.0931, 0.4644], ["Ga", 0.3396, 0.9848, 0.6224], ["Zr", 0.3104, 0.0339, 0.3336], ["Ga", 0.7212, 0.5904, 0.6194], ["O", 0.4718, 0.0894, 0.6537], ["O", 0.4029, 0.3564, 0.8225], ["O", 0.6833, 0.0044, 0.1134], ["Zr", 0.0622, 0.6298, 0.9437], ["O", 0.2415, 0.8646, 0.7072], ["O", 0.1277, 0.0623, 0.2855], ["Zr", 0.2541, 0.4519, 0.7714]]}, "structure_after_r2scan": {"lattice_angstrom": [[10.802, 0.1, -0.002], [0.1, 11.101, -0.249], [-0.002, -0.249, 11.409]], "sites_fractional": [["Zr", 0.8455, 0.2066, 0.4687], ["O", 0.8943, 0.3927, 0.9331], ["O", 0.9838, 0.2389, 0.1141], ["Zr", 0.9622, 0.9564, 0.3323], ["Ga", 0.6873, 0.3818, 0.2686], ["Zr", 0.0328, 0.6526, 0.6158], ["O", 0.7412, 0.9789, 0.7093], ["Ga", 0.4784, 0.4549, 0.4577], ["Ga", 0.329, 0.2646, 0.5104], ["O", 0.4766, 0.7878, 0.0755], ["Ga", 0.7756, 0.7136, 0.2222], ["O", 0.4906, 0.3162, 0.5473], ["O", 0.1368, 0.2976, 0.8282], ["Ga", 0.9237, 0.8725, 0.0245], ["Ga", 0.815, 0.7561, 0.8162], ["Ga", 0.0873, 0.1003, 0.1354], ["Zr", 0.7679, 0.3287, 0.7818], ["O", 0.0658, 0.8041, 0.3267], ["Ga", 0.5284, 0.6458, 0.1477], ["O", 0.9227, 0.2228, 0.7601], ["O", 0.0168, 0.3869, 0.3213], ["O", 0.1765, 0.7091, 0.5308], ["O", 0.9205, 0.0032, 0.5026], ["Zr", 0.9963, 0.2376, 0.9216], ["O", 0.9494, 0.9932, 0.1361], ["O", 0.6806, 0.7263, 0.719], ["Ga", 0.5028, 0.4002, 0.9527], ["O", 0.4675, 0.2512, 0.0142], ["O", 0.2908, 0.08, 0.7799], ["O", 0.8885, 0.6052, 0.2921], ["O", 0.7851, 0.3764, 0.4018], ["O", 0.794, 0.8729, 0.3027], ["O", 0.5103, 0.9589, 0.2863], ["O", 0.0475, 0.4991, 0.5127], ["Zr", 0.7888, 0.1375, 0.1391], ["O", 0.2321, 0.3327, 0.6338], ["O", 0.3097, 0.4187, 0.4367], ["O", 0.0459, 0.0273, 0.7327], ["O", 0.7941, 0.4144, 0.147], ["Ga", 0.901, 0.5021, 0.4182], ["O", 0.1663, 0.5853, 0.2955], ["O", 0.7377, 0.253, 0.6099], ["O", 0.0534, 0.8165, 0.9228], ["Zr", 0.1788, 0.9463, 0.8543], ["Ga", 0.7775, 0.5139, 0.9992], ["O", 0.0065, 0.2401, 0.5355], ["O", 0.7882, 0.4784, 0.7063], ["Zr", 0.2619, 0.7463, 0.364], ["O", 0.5254, 0.4222, 0.3014], ["Ga", 0.0315, 0.6682, 0.2207], ["O", 0.3996, 0.6743, 0.4701], ["O", 0.2817, 0.873, 0.2363], ["Ga", 0.3008, 0.8024, 0.0898], ["O", 0.6376, 0.8415, 0.4928], ["O", 0.3164, 0.9054, 0.4615], ["Zr", 0.2647, 0.5252, 0.1259], ["O", 0.3695, 0.65, 0.2263], ["O", 0.8562, 0.6278, 0.5306], ["O", 0.1712, 0.6986, 0.0877], ["O", 0.9169, 0.7453, 0.1218], ["O", 0.694, 0.6348, 0.0893], ["O", 0.8666, 0.127, 0.3043], ["Ga", 0.5608, 0.7046, 0.4365], ["O", 0.252, 0.1142, 0.5428], ["O", 0.6345, 0.1988, 0.81], ["O", 0.384, 0.1978, 0.3599], ["O", 0.9291, 0.7961, 0.6966], ["O", 0.0907, 0.5813, 0.767], ["Ga", 0.7127, 0.0439, 0.8684], ["Ga", 0.3314, 0.7268, 0.631], ["Ga", 0.1547, 0.4544, 0.3921], ["Zr", 0.5053, 0.9678, 0.093], ["O", 0.5474, 0.0188, 0.9191], ["O", 0.8701, 0.6318, 0.9067], ["Ga", 0.9116, 0.9578, 0.6575], ["Zr", 0.4525, 0.1611, 0.8383], ["O", 0.3041, 0.9151, 0.9795], ["Ga", 0.6529, 0.952, 0.3709], ["O", 0.6373, 0.234, 0.2011], ["Ga", 0.619, 0.871, 0.6536], ["O", 0.2743, 0.3593, 0.1807], ["O", 0.0433, 0.5207, 0.1009], ["O", 0.4535, 0.851, 0.6604], ["Ga", 0.5908, 0.1808, 0.5742], ["Zr", 0.1095, 0.1957, 0.6693], ["O", 0.6169, 0.6889, 0.2879], ["Ga", 0.9638, 0.3976, 0.1715], ["O", 0.8213, 0.1378, 0.9601], ["O", 0.6578, 0.4348, 0.9105], ["O", 0.4513, 0.5119, 0.0651], ["O", 0.3763, 0.0915, 0.1562], ["O", 0.2243, 0.5168, 0.9453], ["O", 0.3437, 0.5841, 0.7024], ["O", 0.798, 0.8898, 0.9168], ["Zr", 0.4324, 0.2645, 0.1966], ["O", 0.6008, 0.5614, 0.5115], ["O", 0.1112, 0.0895, 0.9766], ["O", 0.6731, 0.0976, 0.451], ["Ga", 0.3396, 0.9843, 0.6258], ["Zr", 0.3199, 0.0279, 0.3344], ["Ga", 0.722, 0.5909, 0.6208], ["O", 0.4862, 0.0885, 0.6555], ["O", 0.4121, 0.3504, 0.821], ["O", 0.6846, 0.9984, 0.1183], ["Zr", 0.0602, 0.6256, 0.9428], ["O", 0.2342, 0.8538, 0.7078], ["O", 0.1314, 0.0646, 0.2837], ["Zr", 0.2578, 0.4517, 0.7726]]}, "run_times": ["r²SCAN and HSE06 on the channel's crystal in our DFT code (4 atoms): 11 s on 16 vCPUs (Intel Xeon).", "melt, quench and vibrations of the glass with PET-MAD, 6 runs (108 atoms): 845 to 2,530 s each on 4 vCPUs (AMD EPYC, Intel Xeon).", "r²SCAN relaxation of the glass in our DFT code, 6 runs (108 atoms): 100 to 278 s each on 16 vCPUs (AMD EPYC, Intel Xeon).", "levels of the glass in our DFT code, once with HSE06 and twice with dielectric-dependent PBE0, 6 runs (108 atoms): 224 to 487 s each on 16 vCPUs (AMD EPYC, Intel Xeon).", "melt and quench of the insulator on the channel with PET-MAD, 10 runs (293 atoms): 743 to 3,236 s each on 16 vCPUs (AMD EPYC, Intel Xeon).", "r²SCAN relaxation of the stack in our DFT code, 10 runs (383 atoms): 371 to 941 s each on 16 vCPUs (AMD EPYC, Intel Xeon)."]}